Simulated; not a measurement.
{"formula": "La5Zn2Sn", "space_group": "I4/mcm", "property": "relaxed structure and formation energy", "method": {"name": "r²SCAN", "program": "dft", "known_error": "On alloys and other crystals with few anions or none in our tests, it missed measured formation enthalpies by 0.05 eV per atom and volumes by 1.5% on average."}, "notes": ["A learned potential took the relaxation's first steps, and DFT finished it. No distortion of lower symmetry was looked for, except any that an order of spins or orbitals brings, so the crystal may be unstable against one.", "The hull is built from a list of measured and predicted phases of these elements, in the same method. Most of those were relaxed by a learned potential and then loosely by DFT, which in a few left the potential's cell as it was.", "The states at the Fermi level are averaged over about 0.1 eV.", "A label such as La1 counts that element's sites, in the structure's order.", "The formation energy is relative to double hcp La, hcp Zn and grey Sn.", "Our list of phases has no other structure of this formula, so none was compared.", "r²SCAN puts grey tin, the reference for Sn, about 0.1 eV per atom too far below white tin, the metal (against the real difference in Mehl et al., arXiv:2010.07168). So a metal's formation energy can be about 0.1 eV too high for each Sn atom, as our fit to measured intermetallics also finds, with a wide scatter. That changes its energy above the hull only where elemental Sn is a competing phase.", "r²SCAN can give a metal moments that are too large, or that the real one lacks, and can choose the wrong order."], "caution": "Some of these results are doubtful; see the notes after them.", "values": {"formation_energy_eV_per_atom": -0.442, "energy_above_hull_meV_per_atom": 11, "cohesive_energy_eV_per_atom": 3.67, "band_gap_eV": 0.0, "states_at_fermi_level_per_eV_per_atom": 0.73, "unenhanced_sommerfeld_coefficient_mJ_per_K2_per_mol_of_atoms": 1.73, "density_g_per_cm3": 6.33, "volume_Å3_per_atom": 30.98, "magnetic_order": "ferromagnetic", "kind_of_order_is_decided_in_this_method": true, "net_moment_μB_per_formula_unit": 0.87, "formation_energy_with_spin_orbit_eV_per_atom": -0.45, "band_gap_with_spin_orbit_eV": 0.0, "dimensions_of_bonding": 3, "is_polar": false, "nearest_neighbours_Å": {"La–Zn": 3.16, "La–Sn": 3.33}, "neighbours": {"La1": "2 Sn at 3.33 Å, 4 Zn at 3.35 Å and 8 La at 3.79 Å", "La2": "3 Zn (1 at 3.16 and 2 at 3.20 Å), 2 Sn at 3.54 Å and 7 La at 3.59 to 3.89 Å", "Zn": "8 La (2 at 3.16, 4 at 3.20 and 2 at 3.35 Å) and 1 Zn at 3.36 Å", "Sn": "10 La (2 at 3.33 and 8 at 3.54 Å)"}, "lowest_mixture_of_other_formulas": [{"formula": "La2Zn", "space_group": "I4/mmm", "share_of_atoms": 0.5, "formation_energy_eV_per_atom": -0.242, "structure_is_by_analogy": true}, {"formula": "La5Sn3", "space_group": "I4/mcm", "share_of_atoms": 0.333, "formation_energy_eV_per_atom": -0.832, "structure_is_from": "the Materials Project"}, {"formula": "LaZn", "space_group": "Pm-3m", "share_of_atoms": 0.167, "formation_energy_eV_per_atom": -0.329, "structure_is_from": "the Materials Project"}], "energy_above_that_mixture_meV_per_atom": 11}, "measured": ["Measured at 293 K: a = 8.328 Å and c = 14.334 Å (Oshchapovsky et al., Acta Crystallographica E, 2011; COD 2232444). The relaxed volume is 0.3% smaller. In the measured cell, the relaxed fractional coordinates put every atom within 0.17 Å of its measured place.", "Measured: volume 31.06 Å³/atom (293 K, diffraction)."], "structure": {"cell": {"a": 8.633, "c": 13.302}, "sites": [["La", "4c", 0, 0, 0], ["La", "16l", 0.1572, 0.6572, 0.3547], ["Zn", "8h", 0.1377, 0.6377, 0], ["Sn", "4a", 0, 0, 0.25]], "relaxed_in": "r²SCAN", "before_relaxation": {"source": "a measured one from the Crystallography Open Database", "space_group": "I4/mcm", "cell": {"a": 8.328, "c": 14.334}, "sites": [["La", "4c", 0, 0, 0], ["La", "16l", 0.1668, 0.6668, 0.3515], ["Zn", "8h", 0.1238, 0.6238, 0], ["Sn", "4a", 0, 0, 0.25]]}}, "notes_on_the_results": {"notes": ["The values with spin–orbit coupling rest on a further run, with no atom moved and the spins started along c. All the others leave it out. The coupling's change in the states at the Fermi level is so large that it may come from a sharp peak in the density of states, and is then unreliable.", "Its cell's c ends 7% shorter than in the measured structure from which it began, which is beyond the usual error."]}, "run_times": {"relaxation_and_ground_state": ["r²SCAN single point, 2 runs (16 atoms): 15 s (5×5×5 k-mesh, light settings) and 3.4 min (3×3×3 k-mesh, spin-polarised) on 4 vCPUs (AMD EPYC).", "r²SCAN single point, 18 runs (spin-polarised): from 40 s (16 atoms, 5×5×5 k-mesh, light settings) to 9.1 min (32 atoms, 64 k-points, light settings) on 16 vCPUs, summing to 31 min.", "r²SCAN relaxation, 2 runs (16 atoms, 75 k-points, spin-polarised): 1.8 min (8 steps) and 3.4 min (7 steps) on 16 vCPUs.", "r²SCAN single point with band energies, 2 runs (16 atoms, 200 k-points, bands at 61 k-points, spin-polarised): 51 to 85 s each on 16 vCPUs (AMD EPYC).", "r²SCAN single point with density of states, 2 runs (16 atoms, 75 k-points, 600-point k-mesh for the density of states, spin-polarised): 42 to 54 s each on 16 vCPUs (AMD EPYC).", "r²SCAN+SOC single point with density of states (16 atoms, 75 k-points, 600-point k-mesh for the density of states): 6.3 min on 16 vCPUs (AMD EPYC).", "Together these used 13 vCPU-hours."]}}